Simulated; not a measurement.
{"formula": "Sc3In3ZrSe8", "space_group": "R-3m", "property": "point defect", "of": {"defect": "Mg on Sc's site"}, "method": {"name": "HSE06 supercell at one k-point, with the atoms held where r²SCAN+rVV10 left them after a search in PBEsol, and corrected for its size", "program": "VASP 6.6.1, with our DFT code for the band gap and the permittivities, and pydefect 0.10.1 for the correction", "known_error": "Only two deep acceptors' levels were checked, which were 0.06 and 0.13 eV deeper than measured; those tests had no host whose gap r²SCAN closes."}, "notes": ["Charges from +1 to −1 were calculated, in a supercell of 60 atoms whose images lie 11.7 Å apart. There, at one mean-value k-point, away from Γ, VASP relaxed eight defect structures with PBEsol, and then, with r²SCAN+rVV10, the best at each charge that the defect held. A relaxation stops, often at its first step in the second functional, once it is predicted to gain under 4 meV more in the first or 8 meV in the second, and that gain is counted. One that runs out of steps may have up to 50 meV left. The size correction (after Kumagai and Oba) uses a static permittivity of 26 to 39 by axis, from our DFT code's perturbation theory with r²SCAN. That functional gives this crystal next to no gap, so the permittivity is a rough one, from a coarse k-mesh that avoids the points of high symmetry, and with the response to a field in HSE06.", "A shallow level's depth isn't the hybrid's own, since the model takes its mass and permittivity from the study in r²SCAN."], "caution": "Some of these results are doubtful; see the notes after them.", "values": {"host_band_gap_eV": 0.29, "stable_charges": [0, -1], "transition_levels": [{"charges": "0/-1", "above_valence_band_eV": 0.0, "below_conduction_band_eV": 0.29, "kind": "shallow acceptor"}]}, "structure": {"cell": {"a": 7.719, "c": 22.773}, "sites": [["Sc", "9d", 0.5, 0, 0.5], ["In", "9e", 0.5, 0, 0], ["Zr", "3b", 0, 0, 0.5], ["Se", "6c", 0, 0, 0.2335], ["Se", "18h", 0.1662, 0.8338, 0.568]], "relaxed_in": "r²SCAN+rVV10", "starting_structure": "a calculated one from the Alexandria database"}, "ground_state": {"method": "r²SCAN+rVV10", "program": "our DFT code", "energy_above_hull_meV_per_atom": 26, "magnetic_order": "none"}, "notes_on_the_results": {"notes": ["VASP then ran HSE06 on two of the defect's structures and on the perfect cell, with the atoms held. Those are the states that were stable in r²SCAN or might become so, and the hybrid hasn't tested any other charge. The valence-band top is the perfect cell's highest level, moved by r²SCAN's step from its k-point to the true top, and the gap of 0.3 eV is HSE06's by our DFT code.", "As the Fermi level rises through the gap, the defect's charge goes from 0 to −1. (0/−1) is shallow: no deeper state of its hole was found, and a hydrogen-like model with a calculated band mass of 0.22 free-electron masses binds it by under 0.01 eV. No positive state was found to be stable in the gap.", "Counting from the valence-band top, the study from r²SCAN+rVV10's energies, in the same gap, has (0/−1) shallow, under 0.01 eV from the valence-band top by a hydrogen-like model.", "At a charge of −1, it has 6 Se at 2.69 to 2.75 Å, where Sc had 6 Se at 2.71 Å.", "In HSE06 some of the charge is in a band at a charge of 0, so that state is left out.", "These further numbers aren't settled. A state at a charge of 0 isn't counted, since some of the charge is in a band. If it is counted, then by HSE06's own states, at 0 and −1, (0/−1) lies 0.46 eV inside the valence band. The energy of so spread a hole depends on the cell. At its one k-point, the perfect crystal's highest filled level lies 0.63 eV below the valence-band top, and the hole gains up to 0.08 eV by exchange with itself.", "With so narrow a gap in r²SCAN the bands are far from parabolic, so the band mass is rough, and so is a shallow level's depth. Only the nearest neighbours are listed, so longer bonds may be left out.", "In r²SCAN+rVV10 the crystal's bands meet or nearly do, so its step to the valence-band top is rough.", "The remaining notes are on the crystal's structure and ground state.", "The ground state's bands, in r²SCAN+rVV10, touch or overlap only slightly, and that functional can close a real gap."]}, "run_times": {"this_property": ["Our DFT code, r²SCAN single point, 2 runs (15 atoms): 10 s (25 k-points) and 17 s (100 k-points) on 4 vCPUs (AMD EPYC).", "Our DFT code, r²SCAN single point (15 atoms, 245 k-points): 9 s on 16 vCPUs (AMD EPYC).", "Our DFT code, r²SCAN single point with band energies, 2 runs (15 atoms, 4×4×4 k-mesh): 11 s (bands at 51 k-points) and 30 s (bands at 249 k-points) on 16 vCPUs (AMD EPYC).", "Our DFT code, r²SCAN single point with band energies, 2 runs (15 atoms, 4×4×4 k-mesh): 16 s (bands at 7 k-points) and 23 s (bands at 17 k-points) on 4 vCPUs (AMD EPYC).", "Our DFT code, HSE06 single point with band energies, 2 runs (15 atoms, 50 k-points): 2.0 min (bands at 1 k-point) and 4.1 min (bands at 3 k-points) on 16 vCPUs.", "Our DFT code, r²SCAN single point with band energies (15 atoms, 4×4×4 k-mesh, bands at 4 k-points): 20 s on 4 vCPUs (Intel Xeon).", "Our DFT code, r²SCAN DFPT permittivity and Born charges with their ground state (15 atoms, 25 k-points): 6.4 min on 16 vCPUs (Intel Xeon).", "Our DFT code, HSE06 DFPT permittivity and Born charges with their ground state (15 atoms, 25 k-points): 63 min on 32 vCPUs (Intel Xeon).", "Our DFT code, r²SCAN DFPT Γ-point phonons with their ground state (15 atoms, 25 k-points): 32 min on 16 vCPUs (Intel Xeon).", "pydefect, finite-size charge corrections, 8 runs: 2 to 3 s each on 4 vCPUs, summing to 19 s.", "Its runs, timed or not, include those on the perfect crystal, and the semilocal search for the defect's structures."]}}